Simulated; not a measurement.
{"molecule": "Zr(NMe2)2(OH)", "what": "How bis(dimethylamido)(hydroxo)zirconium ionises, takes up an electron and breaks into ions, in the gas", "formula": "C4H13N2OZr", "ligands": {"NMe2": "dimethylamido", "OH": "hydroxo"}, "about": "Each species is calculated as one molecule in vacuum, in its lowest form found. Molecules are chosen to fill series, and some have never been made.", "series": ["The ions of M(NMe2)2(OH), in the gas", "The ions of Zr(OH)X2, in the gas", "The ions of Zr(NMe2)2X, in the gas", "The ions of Zr(NMe2)ₙ(OH), in the gas", "The ions of Zr(NMe2)₃₋ₙ(OH)ₙ, in the gas", "The ions of Zr(NMe2)2(OH)ₙ, in the gas", "Ions by the loss of NMe2 from M(NMe2)2(OH), in the gas", "Ions by the loss of X from Zr(OH)X2, in the gas", "Ions by the loss of NMe2 from Zr(NMe2)2X, in the gas", "Ions by the loss of NMe2 from Zr(NMe2)₃₋ₙ(OH)ₙ, in the gas", "Ions by the loss of NMe2 from Zr(NMe2)2(OH)ₙ, in the gas", "Ions by the loss of OH from M(NMe2)2(OH), in the gas", "Ions by the loss of OH from Zr(OH)X2, in the gas", "Ions by the loss of X from Zr(NMe2)2X, in the gas", "Ions by the loss of OH from Zr(NMe2)ₙ(OH), in the gas", "Ions by the loss of OH from Zr(NMe2)₃₋ₙ(OH)ₙ, in the gas"], "method": {"program": "PySCF 2.15.1, with density fitting. Our own code converges most of its orbitals, by direct minimisation, moves the atoms, and does some of its sums in a faster order.", "structures": "Relaxed in ωB97X-D3(BJ) and def2-TZVP (def2-SVP on C and H past 12 atoms), with core potentials beyond Kr, and with diffuse s and p functions for an anion. Differences of its forces gave the harmonic vibrations. Hirshfeld's charges and spins rest on spherical, spin-restricted Hartree–Fock atoms in their ground configurations, with fractional fillings.", "search": "A neutral's shapes, conformers and spins were searched with the learned potential OrbMol-v2, and then with DFT. Each ion was relaxed in its likely spins, first in def2-SVP, from the neutral's structure, from forms that the potential proposed and, with up to 8 atoms, from stretched and bent ones. NMe2⁺ also started with a hydrogen moved on to the radical's N, O or S. An ion is given in the lowest form that any start reached, even if its bonds changed. Other isomers weren't searched for, and may lie lower.", "energies": "Differences of single points on those structures, with all electrons and scalar relativity (X2C), in x2c-TZVPPall with diffuse s, p and d functions (on H, x2c-TZVPall with a diffuse s). Each electronic state is the lowest found in ωB97X-D3(BJ), and the other methods start from it. Open shells are unrestricted, and so is a singlet where that was found to lower it. The main method is ωB97M-V, whose VV10 term is added after convergence, and B2GP-PLYP is a double hybrid. Each species has the spin that is lowest in ωB97M-V, unless all three other functionals put another lower. PBE0, and r²SCAN more so, tend to spread a hole or an extra electron too widely, which makes such ions too stable. An anion counts only if it holds its electron, in ωB97M-V and at its own structure, since the energy of one that doesn't depends on the basis.", "shared_terms": "Every method's value includes the same spin–orbit shift, from two-component X2C with Boettger's screening, in a split-valence basis, with 30% exact and 70% non-collinear Slater exchange, whose spin part is scaled where a transition metal's spin would otherwise change. In tests that scaling itself lowered a state by up to 0.14 eV (2% of an ionisation energy), and which states had it isn't recorded. The shift can also miss much of a degenerate level's lowering, which matters most in small radicals of heavy metals. Adiabatic values and thresholds are for 0 K, with the same unscaled zero-point energies. Vertical ones have none. An affinity is positive where the anion lies below the neutral.", "neutrals_whose_search_was_refined_in_PBE0-D3(BJ)_in_dft": ["Zr(NMe2)2(OH)", "NMe2", "Zr(NMe2)2", "OH"]}, "checks_against_measurements": ["On 24 measured vertical ionisation energies of transition metals' compounds (d⁰ and d¹⁰ halides and oxides, metallocenes and two carbonyls), ωB97M-V is off by a mean of 0.22 eV (2.3%), which passes the limit of 5% that was set beforehand, as do its trends. It had no case like this one, so this counts as unchecked.", "On 23 measured adiabatic ionisation energies of transition metals' compounds (small oxides, carbonyls, Cp compounds and three monofluorides), ωB97M-V is off by a mean of 0.22 eV (2.9%), which passes the limit of 5% that was set beforehand, as do its trends. It had no case like this one, so this counts as unchecked.", "On 36 measured adiabatic electron affinities of transition metals' compounds (mostly oxides and carbonyls, with only two halides), ωB97M-V is off by a mean of 0.20 eV (9.8%), which passes the limit of 12% that was set beforehand, as do its trends. It had no case like this one, so this counts as unchecked.", "On 14 measured vertical detachment energies (two thirds of them of metal halides' closed-shell anions), ωB97M-V is off by a mean of 0.13 eV (2.7%), but that is too few to judge. It gave no value for 1 more. Its mean signed error is -2.0%, and its largest is 0.22 eV. Its differences between related molecules are 17% off, and 5 of the 5 that are clearly not zero have the right sign. The other methods' mean errors are PBE0-D3(BJ) 11.1% on 14, r²SCAN-D4 15.0% on 14, B2GP-PLYP-D3(BJ) 5.4% on 14, CCSD(T) 1.2% on 14.", "On 16 measured thresholds of dissociative ionisation (of halomethanes, three hydrides and three carbonyls), ωB97M-V is off by a mean of 0.25 eV (2.1%), which passes the limit of 3% that was set beforehand, as do its trends. It had no case like this one, so this counts as unchecked.", "Vertical affinities and the other thresholds have no check of their own."], "check_of_the_search": "120 of these molecules, of up to 25 atoms, were drawn at random and calculated again from other starts, with twice the search. Of 63 main-group ones, 59 kept their ionisation energies and adiabatic affinity within 0.05 eV (about 0.5% of an ionisation energy), and in 1 a value changed by over 0.2 eV or only one search found the ion. Of 57 with a transition metal, 54 kept their ionisation energies and adiabatic affinity within 0.05 eV (about 0.5% of an ionisation energy), and in none a value changed by over 0.2 eV or only one search found the ion.", "check_in_a_second_code": "Psi4 1.11 repeated ωB97M-V's single points for 56 small molecules drawn at random, from its own first guess and with no search for the electronic state. Of 99 adiabatic ionisation energies and affinities, 88 agree within 0.02 eV (about 0.2% of an ionisation energy, or 1% of an affinity), and 9 differ by over 0.1 eV. In 8 of those Psi4's total energies are the higher, as they would be if it stopped in a higher state. The median difference is 0.3 meV. ", "doubts": ["Some of these results are doubtful; see the notes after them."], "ionisation": {"vertical_ionisation_energy": {"eV": {"ωB97M-V": 5.59, "PBE0-D3(BJ)": 5.59, "r²SCAN-D4": 5.59, "B2GP-PLYP-D3(BJ)": 5.52}, "agreement": "They agree on its sign, and span 0.07 eV (1% of ωB97M-V's).", "of_which_eV": {"spin–orbit": 0.0}}, "adiabatic_ionisation_energy": {"eV": {"ωB97M-V": 5.49, "PBE0-D3(BJ)": 5.49, "r²SCAN-D4": 5.49, "B2GP-PLYP-D3(BJ)": 5.43}, "agreement": "They agree on its sign, and span 0.06 eV (1% of ωB97M-V's).", "of_which_eV": {"zero-point": 0.07, "spin–orbit": 0.0}}, "the_ion's_relaxation_from_the_neutral's_structure_in_ωB97M-V_eV": -0.17, "the_orbital_that_is_emptied_in_ωB97M-V": {"percent_on": {"Zr 4d": 64, "Zr 5s": 32}, "rms_radius_Å": 1.7, "without_that_electron_it_is_a": "singlet"}}, "attachment": {"vertical_electron_affinity": {"eV": {"ωB97M-V": 0.0, "PBE0-D3(BJ)": 0.0, "r²SCAN-D4": -0.02, "B2GP-PLYP-D3(BJ)": 0.15}, "agreement": "They leave its sign open, as one is within 0.05 eV of zero, and span 0.17 eV.", "of_which_eV": {"spin–orbit": 0.0}}, "adiabatic_electron_affinity": {"eV": {"ωB97M-V": 0.15, "PBE0-D3(BJ)": 0.12, "r²SCAN-D4": 0.12, "B2GP-PLYP-D3(BJ)": 0.23}, "agreement": "They agree on its sign, and span 0.11 eV (73% of ωB97M-V's).", "of_which_eV": {"zero-point": 0.06, "spin–orbit": 0.0}}, "anion's_vertical_detachment_energy": {"eV": {"ωB97M-V": 0.36, "PBE0-D3(BJ)": 0.31, "r²SCAN-D4": 0.28, "B2GP-PLYP-D3(BJ)": 0.44}, "agreement": "They agree on its sign, and span 0.16 eV (44% of ωB97M-V's).", "of_which_eV": {"spin–orbit": 0.0}}, "the_ion's_relaxation_from_the_neutral's_structure_in_ωB97M-V_eV": -0.08, "the_extra_electron's_orbital_in_the_relaxed_anion_in_ωB97M-V": {"percent_on": {"Zr 4d": 46, "Zr 5s": 40, "beyond the free atoms' filled and partly filled shells": 8}, "rms_radius_Å": 2.5, "without_that_electron_it_is_a": "doublet"}}, "breaking": {"a_threshold_is": "The least energy that an electron has to bring, for two parts at rest in their lowest forms. An ion can appear later than that, since no barrier or rate of breaking is calculated, and attachment happens only at the molecule's resonances, which aren't calculated either. A negative threshold means that the step gives out energy. To break a bond into neutrals or an ion pair, an electron usually has to excite the molecule first, which can take several eV more than the energy given. Only the breaks that are listed were calculated, and another, such as one within a ligand or the loss of H2 or HX, may need less.", "breaks": [{"parts": [{"species": "Zr(NMe2)(OH)", "name": "(dimethylamido)(hydroxo)zirconium", "spins": {"Zr(NMe2)(OH)": "singlet", "Zr(NMe2)(OH)⁺": "doublet", "Zr(NMe2)(OH)⁻": "doublet"}, "in_ωB97M-V_eV": {"adiabatic ionisation energy": 5.66, "adiabatic electron affinity": 0.47}}, {"species": "NMe2", "name": "dimethylaminyl radical", "spins": {"NMe2": "doublet", "NMe2⁺": "singlet", "NMe2⁻": "singlet"}, "in_ωB97M-V_eV": {"adiabatic ionisation energy, to NMe2⁺ (rearranged)": 5.76, "adiabatic electron affinity": 0.47}, "notes": ["NMe2⁺ has 1 stretched or broken C–H bond (1.97 Å) and 1 new N–H contact at a bonding distance (1.02 Å).", "In the search's def2-SVP, the lowest form with the neutral's bonds is a triplet 3.2 eV higher, which may not be a minimum."]}], "thresholds": [{"bond dissociation energy at 0 K": "Zr(NMe2)2(OH) → Zr(NMe2)(OH) + NMe2", "eV": {"ωB97M-V": 3.91, "PBE0-D3(BJ)": 3.91, "r²SCAN-D4": 3.84, "B2GP-PLYP-D3(BJ)": 4.1}, "agreement": "They agree on its sign, and span 0.26 eV (7% of ωB97M-V's).", "of_which_eV": {"zero-point": -0.1, "spin–orbit": -0.02}}, {"dissociative ionisation": "e⁻ + Zr(NMe2)2(OH) → Zr(NMe2)(OH)⁺ + NMe2 + 2 e⁻", "eV": {"ωB97M-V": 9.57, "PBE0-D3(BJ)": 9.49, "r²SCAN-D4": 9.39, "B2GP-PLYP-D3(BJ)": 9.66}, "agreement": "They agree on its sign, and span 0.27 eV (3% of ωB97M-V's).", "of_which_eV": {"zero-point": -0.07, "spin–orbit": 0.0}, "dissociation_energy_of_Zr(NMe2)2(OH)⁺_into_these_in_ωB97M-V_eV": 4.08}, {"dissociative ionisation": "e⁻ + Zr(NMe2)2(OH) → Zr(NMe2)(OH) + NMe2⁺ (rearranged) + 2 e⁻", "eV": {"ωB97M-V": 9.67, "PBE0-D3(BJ)": 9.8, "r²SCAN-D4": 9.83, "B2GP-PLYP-D3(BJ)": 9.83}, "agreement": "They agree on its sign, and span 0.16 eV (2% of ωB97M-V's).", "of_which_eV": {"zero-point": 0.05, "spin–orbit": -0.02}, "dissociation_energy_of_Zr(NMe2)2(OH)⁺_into_these_in_ωB97M-V_eV": 4.18}, {"dissociative attachment": "e⁻ + Zr(NMe2)2(OH) → Zr(NMe2)(OH)⁻ + NMe2", "eV": {"ωB97M-V": 3.44, "PBE0-D3(BJ)": 3.47, "r²SCAN-D4": 3.44, "B2GP-PLYP-D3(BJ)": 3.61}, "agreement": "They agree on its sign, and span 0.17 eV (5% of ωB97M-V's).", "of_which_eV": {"zero-point": -0.15, "spin–orbit": 0.0}, "dissociation_energy_of_Zr(NMe2)2(OH)⁻_into_these_in_ωB97M-V_eV": 3.59}, {"dissociative attachment": "e⁻ + Zr(NMe2)2(OH) → Zr(NMe2)(OH) + NMe2⁻", "eV": {"ωB97M-V": 3.44, "PBE0-D3(BJ)": 3.51, "r²SCAN-D4": 3.44, "B2GP-PLYP-D3(BJ)": 3.63}, "agreement": "They agree on its sign, and span 0.19 eV (6% of ωB97M-V's).", "of_which_eV": {"zero-point": -0.17, "spin–orbit": -0.02}, "dissociation_energy_of_Zr(NMe2)2(OH)⁻_into_these_in_ωB97M-V_eV": 3.59}, {"ion pair": "e⁻ + Zr(NMe2)2(OH) → Zr(NMe2)(OH)⁺ + NMe2⁻ + e⁻", "eV": {"ωB97M-V": 9.1, "PBE0-D3(BJ)": 9.09, "r²SCAN-D4": 8.99, "B2GP-PLYP-D3(BJ)": 9.19}, "agreement": "They agree on its sign, and span 0.20 eV (2% of ωB97M-V's).", "of_which_eV": {"zero-point": -0.15, "spin–orbit": 0.0}}]}, {"parts": [{"species": "Zr(NMe2)2", "name": "bis(dimethylamido)zirconium", "spins": {"Zr(NMe2)2": "singlet", "Zr(NMe2)2⁺": "doublet", "Zr(NMe2)2⁻": "doublet"}, "in_ωB97M-V_eV": {"adiabatic ionisation energy": 5.49, "adiabatic electron affinity": 0.36}}, {"species": "OH", "name": "hydroxyl radical", "spins": {"OH": "doublet", "OH⁺": "triplet", "OH⁻": "singlet"}, "in_ωB97M-V_eV": {"adiabatic ionisation energy": 12.98, "adiabatic electron affinity": 1.7}}], "thresholds": [{"bond dissociation energy at 0 K": "Zr(NMe2)2(OH) → Zr(NMe2)2 + OH", "eV": {"ωB97M-V": 5.59, "PBE0-D3(BJ)": 5.5, "r²SCAN-D4": 5.51, "B2GP-PLYP-D3(BJ)": 5.68}, "agreement": "They agree on its sign, and span 0.18 eV (3% of ωB97M-V's).", "of_which_eV": {"zero-point": -0.11, "spin–orbit": -0.01}}, {"dissociative ionisation": "e⁻ + Zr(NMe2)2(OH) → Zr(NMe2)2⁺ + OH + 2 e⁻", "eV": {"ωB97M-V": 11.08, "PBE0-D3(BJ)": 10.9, "r²SCAN-D4": 10.94, "B2GP-PLYP-D3(BJ)": 11.01}, "agreement": "They agree on its sign, and span 0.18 eV (2% of ωB97M-V's).", "of_which_eV": {"zero-point": -0.08, "spin–orbit": 0.0}, "dissociation_energy_of_Zr(NMe2)2(OH)⁺_into_these_in_ωB97M-V_eV": 5.59}, {"dissociative ionisation": "e⁻ + Zr(NMe2)2(OH) → Zr(NMe2)2 + OH⁺ + 2 e⁻", "eV": {"ωB97M-V": 18.57, "PBE0-D3(BJ)": 18.45, "r²SCAN-D4": 18.51, "B2GP-PLYP-D3(BJ)": 18.61}, "agreement": "They agree on its sign, and span 0.16 eV (1% of ωB97M-V's).", "of_which_eV": {"zero-point": -0.15, "spin–orbit": -0.01}, "dissociation_energy_of_Zr(NMe2)2(OH)⁺_into_these_in_ωB97M-V_eV": 13.08}, {"dissociative attachment": "e⁻ + Zr(NMe2)2(OH) → Zr(NMe2)2⁻ + OH", "eV": {"ωB97M-V": 5.24, "PBE0-D3(BJ)": 5.18, "r²SCAN-D4": 5.2, "B2GP-PLYP-D3(BJ)": 5.35}, "agreement": "They agree on its sign, and span 0.17 eV (3% of ωB97M-V's).", "of_which_eV": {"zero-point": -0.16, "spin–orbit": 0.0}, "dissociation_energy_of_Zr(NMe2)2(OH)⁻_into_these_in_ωB97M-V_eV": 5.38}, {"dissociative attachment": "e⁻ + Zr(NMe2)2(OH) → Zr(NMe2)2 + OH⁻", "eV": {"ωB97M-V": 3.89, "PBE0-D3(BJ)": 3.92, "r²SCAN-D4": 3.9, "B2GP-PLYP-D3(BJ)": 3.94}, "agreement": "They agree on its sign, and span 0.05 eV (1% of ωB97M-V's).", "of_which_eV": {"zero-point": -0.11, "spin–orbit": -0.01}, "dissociation_energy_of_Zr(NMe2)2(OH)⁻_into_these_in_ωB97M-V_eV": 4.03}, {"ion pair": "e⁻ + Zr(NMe2)2(OH) → Zr(NMe2)2⁺ + OH⁻ + e⁻", "eV": {"ωB97M-V": 9.37, "PBE0-D3(BJ)": 9.32, "r²SCAN-D4": 9.32, "B2GP-PLYP-D3(BJ)": 9.27}, "agreement": "They agree on its sign, and span 0.10 eV (1% of ωB97M-V's).", "of_which_eV": {"zero-point": -0.08, "spin–orbit": 0.0}}]}], "notes": ["In ωB97M-V the lowest dissociative ionisation here is e⁻ + Zr(NMe2)2(OH) → Zr(NMe2)(OH)⁺ + NMe2 + 2 e⁻, at 9.57 eV. It's the lowest in the other methods too.", "In ωB97M-V the lowest dissociative attachment here is e⁻ + Zr(NMe2)2(OH) → Zr(NMe2)(OH)⁻ + NMe2, at 3.44 eV. It's the lowest in the other methods too."]}, "structures": [{"species": "Zr(NMe2)2(OH)", "spin": "doublet", "⟨S²⟩_in_ωB97M-V": 0.75, "in_ωB97X-D3(BJ)": {"parts": [{"part": "Zr", "count": 1, "Hirshfeld_charge_e": 0.54, "Hirshfeld_spin": 0.95}, {"part": "NMe2", "count": 2, "distances_Å": {"Zr–N": 2.042}, "Hirshfeld_charge_e": -0.16, "Hirshfeld_spin": 0.02}, {"part": "OH", "count": 1, "distances_Å": {"Zr–O": 1.952}, "Hirshfeld_charge_e": -0.24, "Hirshfeld_spin": 0.01}], "angles_degrees": {"N–Zr–N": [122], "N–Zr–O": [115, 123]}, "zero_point_energy_eV": 4.784, "atoms_Å": "Zr 0.000 0.000 0.000; C -2.302 0.146 1.839; N -1.892 0.575 0.512; C -2.926 1.323 -0.167; H -2.544 1.004 2.497; H -1.492 -0.423 2.333; H -3.190 -0.516 1.806; H -3.848 0.722 -0.297; H -2.590 1.633 -1.169; H -3.203 2.240 0.390; C 0.163 1.276 -2.813; N 0.830 0.507 -1.784; C 2.180 0.121 -2.152; H 0.700 2.218 -3.038; H 0.073 0.707 -3.760; H -0.858 1.548 -2.497; H 2.820 1.005 -2.343; H 2.647 -0.461 -1.341; H 2.192 -0.504 -3.066; O 1.142 -1.065 1.171; H 1.385 -1.545 1.961"}}, {"species": "Zr(NMe2)2(OH)⁺", "spin": "singlet", "spins_relaxed": ["singlet", "triplet"], "starts_relaxed": {"by the learned potential": 33, "by DFT": 3}, "in_ωB97X-D3(BJ)": {"parts": [{"part": "Zr", "count": 1, "Hirshfeld_charge_e": 1.01}, {"part": "NMe2", "count": 1, "distances_Å": {"Zr–N": 1.98}, "Hirshfeld_charge_e": 0.05}, {"part": "NMe2", "count": 1, "distances_Å": {"Zr–N": 1.959}, "Hirshfeld_charge_e": 0.09}, {"part": "OH", "count": 1, "distances_Å": {"Zr–O": 1.9}, "Hirshfeld_charge_e": -0.15}], "angles_degrees": {"N–Zr–N": [113], "N–Zr–O": [111, 116]}, "zero_point_energy_eV": 4.849, "atoms_Å": "Zr 0.000 0.000 0.000; C -2.372 -0.153 1.558; N -1.966 0.156 0.183; C -3.098 0.376 -0.708; H -2.945 0.682 1.997; H -1.488 -0.320 2.205; H -2.987 -1.067 1.603; H -3.752 -0.512 -0.728; H -2.754 0.570 -1.733; H -3.698 1.238 -0.370; C -0.054 1.101 -2.571; N 0.604 0.004 -1.864; C 1.507 -0.803 -2.674; H 0.683 1.789 -3.017; H -0.732 0.738 -3.362; H -0.673 1.703 -1.869; H 2.314 -0.180 -3.094; H 1.957 -1.593 -2.056; H 0.962 -1.275 -3.508; O 0.824 -1.396 0.991; H 0.980 -2.112 1.612"}}, {"species": "Zr(NMe2)2(OH)⁻", "spin": "singlet", "spins_relaxed": ["singlet", "triplet"], "electronic_energies_of_other_low_spins_over_this_one_eV": {"triplet": {"ωB97M-V": 0.52, "PBE0-D3(BJ)": 0.43, "r²SCAN-D4": 0.39, "B2GP-PLYP-D3(BJ)": 0.69}}, "starts_relaxed": {"by the learned potential": 58, "by DFT": 4}, "in_ωB97X-D3(BJ)": {"parts": [{"part": "Zr", "count": 1, "Hirshfeld_charge_e": 0.08}, {"part": "NMe2", "count": 2, "distances_Å": {"Zr–N": 2.075}, "Hirshfeld_charge_e": -0.36}, {"part": "OH", "count": 1, "distances_Å": {"Zr–O": 1.992}, "Hirshfeld_charge_e": -0.36}], "angles_degrees": {"N–Zr–N": [119], "N–Zr–O": [119]}, "zero_point_energy_eV": 4.721, "atoms_Å": "Zr 0.000 0.000 0.000; C 2.903 1.188 0.318; N 1.773 0.541 0.932; C 1.969 0.332 2.347; H 3.834 0.583 0.398; H 2.719 1.366 -0.755; H 3.119 2.180 0.777; H 2.844 -0.320 2.559; H 1.085 -0.154 2.793; H 2.131 1.289 2.894; C 0.757 0.563 -2.962; N -0.303 0.515 -1.988; C -1.586 0.852 -2.553; H 1.713 0.241 -2.515; H 0.569 -0.115 -3.823; H 0.906 1.587 -3.378; H -1.882 0.155 -3.368; H -2.371 0.808 -1.779; H -1.601 1.880 -2.980; O -1.577 -0.444 1.133; H -1.607 -1.423 1.144"}}], "notes_on_the_results": {"doubts": ["The methods disagree on the spin of Zr(NMe2)(OH): the triplet is lower in PBE0-D3(BJ) and r²SCAN-D4, by up to 0.05 eV. The relaxed Zr(NMe2)(OH) is taken as the singlet in every method.", "In ωB97M-V, Zr(NMe2)(OH) is a mixture of spins (⟨S²⟩ is 0.56, against 0.00 for a pure singlet), and no energy is corrected for that.", "In the reference determinant of B2GP-PLYP-D3(BJ), Zr(NMe2)(OH)⁻ is a mixture of spins (⟨S²⟩ is 0.91, against 0.75 for a pure doublet), which makes B2GP-PLYP-D3(BJ) less sure.", "The methods disagree on the spin of Zr(NMe2)2: the triplet is lower in r²SCAN-D4, by up to 0.03 eV. The relaxed Zr(NMe2)2 is taken as the singlet in every method.", "In ωB97M-V, Zr(NMe2)2 is a mixture of spins (⟨S²⟩ is 0.52, against 0.00 for a pure singlet), and no energy is corrected for that.", "In the reference determinant of B2GP-PLYP-D3(BJ), Zr(NMe2)2⁻ is a mixture of spins (⟨S²⟩ is 0.98, against 0.75 for a pure doublet), which makes B2GP-PLYP-D3(BJ) less sure."]}, "run_times": ["ωB97X-D3(BJ) relaxations of a neutral species, with its vibrations, and its single points in four functionals and with spin–orbit coupling, and its ions at that structure, its Hartree–Fock orbitals and its dipole in small fields, in PySCF, 3 runs (12 to 21 atoms): 1,417 to 2,398 s each on 8 vCPUs (AMD EPYC, Intel Xeon).", "search over the ions' shapes, conformers and spins, with the learned potential OrbMol-v2, 4 runs (9 to 21 atoms): 78 to 170 s each on 4 vCPUs (AMD EPYC).", "ωB97X-D3(BJ) relaxations of a cation, with its vibrations, and its single points in four functionals and with spin–orbit coupling, in PySCF, 3 runs (12 to 21 atoms): 882 to 1,385 s each on 8 vCPUs (AMD EPYC, Intel Xeon).", "ωB97X-D3(BJ) relaxations of an anion, with its vibrations, and its single points in four functionals and with spin–orbit coupling, in PySCF, 3 runs (12 to 21 atoms): 1,330 to 2,908 s each on 8 vCPUs (AMD EPYC).", "search over shapes, conformers and spins, with the learned potential OrbMol-v2 (12 atoms): 60 s on 4 vCPUs (AMD EPYC).", "ωB97X-D3(BJ) relaxations of a neutral species, with its vibrations, and its single points in four functionals and with spin–orbit coupling, and its ions at that structure, its Hartree–Fock orbitals and its dipole in small fields, in PySCF, 2 runs (2 to 9 atoms): 21 to 333 s each on 4 vCPUs (AMD EPYC).", "ωB97X-D3(BJ) relaxations of a cation, with its vibrations, and its single points in four functionals and with spin–orbit coupling, in PySCF, 2 runs (2 to 9 atoms): 16 to 185 s each on 4 vCPUs (AMD EPYC, Intel Xeon).", "ωB97X-D3(BJ) relaxations of an anion, with its vibrations, and its single points in four functionals and with spin–orbit coupling, in PySCF, 2 runs (2 to 9 atoms): 16 to 236 s each on 4 vCPUs (AMD EPYC)."]}